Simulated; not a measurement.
{"formula": "VRuAg2", "space_group": "P4/nmm", "property": "plasma frequency and Fermi velocity", "method": {"name": "r²SCAN", "program": "The DFT code and BoltzTraP2 26.3.1", "known_error": "In our tests on 28 metals, its plasma frequencies missed the measured ones by 13% in the median and were mostly too high, most of all in the magnets Fe and FeSn, at 1.7 and 2.6 times the measured."}, "notes": ["BoltzTraP2 interpolated the bands from 180 irreducible k-points. The sums over the Fermi surface are at 300 K, without spin–orbit coupling. The plasma frequency is Drude's, unscreened. All electrons are taken to have one mean free path λ, which isn't calculated. Correlations that make electrons heavier are left out."], "structure": {"origin_choice": 2, "cell": {"a": 2.939, "c": 14.305}, "sites": [["V", "2c", 0.25, 0.25, 0.0546], ["Ru", "2c", 0.25, 0.25, 0.8532], ["Ag", "2c", 0.25, 0.25, 0.2901], ["Ag", "2c", 0.25, 0.25, 0.5704]], "relaxed_in": "r²SCAN", "starting_structure": "a calculated one from the Alexandria database"}, "values": {"plasma_frequency_eV": 5.0, "rms_fermi_velocity_1e5_m_per_s": 5.5, "resistivity_times_mean_free_path_1e-16_ohm_m2": 11.8, "lowest_plasma_frequency_eV": 3.18, "highest_plasma_frequency_eV": 5.7, "resistivity_times_mean_free_path_along_best_axis_1e-16_ohm_m2": 9.41, "resistivity_times_mean_free_path_along_worst_axis_1e-16_ohm_m2": 23.5}, "ground_state": {"method": "r²SCAN", "program": "dft", "energy_above_hull_meV_per_atom": 97, "magnetic_order": "none"}, "notes_on_the_results": {"notes": ["The plasma frequency is 5.70 eV in the ab plane and 3.18 along c, with a root mean square of 5.00. On their own k-mesh, these sums have 0.49 states per eV and atom at the Fermi level.", "The resistivity times λ is 9.41 × 10⁻¹⁶ Ω m² in the ab plane and 23.5 along c, with a harmonic mean of 11.8."]}, "run_times": {"this_property": ["r²SCAN single point with band energies, 2 runs (8 atoms, 507 k-points): 22 s (bands at 77 k-points) and 33 s (bands at 180 k-points) on 4 vCPUs (Intel Xeon).", "r²SCAN single point with band energies (8 atoms, 507 k-points, bands at 320 k-points): 15 s on 16 vCPUs (Intel Xeon).", "BoltzTraP2, band interpolation and Boltzmann transport, 2 runs (8 atoms, 9 bands): 5 s (77 irreducible k-points) and 6 s (180 irreducible k-points) on 4 vCPUs (AMD EPYC).", "Together these used 8.4 vCPU-minutes."]}}